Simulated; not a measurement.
{"material": "Si₀.₆₂₅Ge₀.₃₇₅/Si on Si₀.₇₅Ge₀.₂₅(001)", "family": "junctions of silicon, germanium and tin", "design": {"substrate": "Si0.75Ge0.25", "face": "001", "first": "Si0.625Ge0.375", "second": "Si"}, "junction": "Si₀.₆₂₅Ge₀.₃₇₅/Si on Si₀.₇₅Ge₀.₂₅(001)", "substrate": "Si0.75Ge0.25", "face": "001", "method": "VASP. Each layer is strained to the substrate's lattice and relaxed in r²SCAN+rVV10. Its band edges are HSE06's, plus the shift that spin–orbit coupling gives the valence edge in r²SCAN. A superlattice of the two, relaxed in r²SCAN, lines them up. An alloy's conduction edge is the centre of its lowest unfolded valley. Its valence edge comes from the centre of its cell's three top levels, split again by the standard three-band formula, with its parents' calculated splitting under this strain and the cell's own strength of spin–orbit coupling.", "check_against_measurements": {"summary": "Against 19 measured junctions on (001), the barrier for holes missed by 0.10 eV on average, which passed narrowly. Most were measured by only one laboratory each, 17 have pure silicon as one side, and only three differ in tin, by up to 10%. The four barriers for electrons all join silicon to alloys with at most 35% germanium, so those in germanium-rich or tin alloys are unchecked, as are junctions of germanium with its tin alloys, the (110) face and the gaps.", "properties": {"barrier for holes": {"bar": "met", "least_change_taken_as_resolved": "0.2 eV"}, "barrier for electrons": {"bar": "missed, with only four measured junctions against the six needed, though those were 0.05 eV off on average", "least_change_taken_as_resolved": "0.2 eV"}}}, "limits": "The atoms are at rest and the interfaces abrupt. Each layer is taken as coherent and uniform, whether or not it could be grown so. This method's gaps are mostly too small, by up to about 0.3 eV in cubic III–V compounds, 0.5 in cubic II–VI ones and 0.9 in ZnO, so it can close a narrow gap that is really open. Against the centre of the top levels in cells of 256 atoms, in r²SCAN without spin–orbit coupling, an alloy's valence edge was mostly within 0.04 eV, but up to 0.12 too low in alloys of very unlike anions, whose highest, partly localised level lay up to 0.18 above it. The small cell also mixes the valleys, so the conduction edge can lie 0.3 eV above the cell's lowest level, and is then uncertain by about 0.1.", "definition": "A barrier is the step in energy that a carrier meets in passing from the first layer into the second, as the mean of the superlattice's two interfaces. For electrons it is the second layer's conduction edge less the first's, and for holes the first layer's valence edge less the second's.", "barriers_eV": {"HSE06": {"electrons": -0.284, "holes": 0.223}, "HSE06 with spin–orbit coupling": {"electrons": -0.284, "holes": 0.269}}, "alignment_as_calculated": "of type II, with electrons in the second layer and holes in the first, whose edges lie 0.69 eV apart", "first_layer": {"material": "Si0.625Ge0.375", "cell": "one special quasirandom structure of 32 atoms", "unstrained_a_by_Vegards_law_A": 5.514, "mean_strain_in_plane_percent": -0.51, "strain_along_growth_axis_percent": 0.14, "mean_tensile_stress_in_plane_GPa": -0.6, "mean_bond_lengths_A": {"Ge–Ge": 2.43, "Si–Ge": 2.389, "Si–Si": 2.354}, "band_gap_eV": {"HSE06": 1.025, "HSE06 with spin–orbit coupling": 0.976}, "HSE06_valleys_above_conduction_edge_eV": {"Δ": [0.0, 0.0, 0.03], "X": [0.14, 0.11, 0.13], "L": [0.64, 0.65, 0.64, 0.64], "Γ": [1.9]}, "splitting_of_top_two_valence_bands_from_its_parents_under_this_strain_eV": 0.04, "small_cells_own_highest_level_above_the_valence_edge_eV": -0.001, "structure_before_relaxing": {"cell_A": [[7.758, 0.0, 0.0], [0.0, 7.758, 0.0], [0.0, 0.0, 11.081]], "symbols": ["Si", "Si", "Si", "Si", "Si", "Si", "Si", "Ge", "Si", "Si", "Si", "Si", "Si", "Si", "Ge", "Ge", "Ge", "Si", "Si", "Si", "Ge", "Si", "Ge", "Ge", "Ge", "Ge", "Ge", "Si", "Ge", "Ge", "Si", "Si"], "positions_A": [[0.0, 0.0, 0.693], [1.94, 0.0, 2.078], [1.94, 1.94, 3.463], [0.0, 1.94, 4.848], [0.0, 0.0, 6.233], [1.94, 0.0, 7.618], [1.94, 1.94, 9.003], [0.0, 1.94, 10.388], [0.0, 3.879, 0.693], [1.94, 3.879, 2.078], [1.94, 5.819, 3.463], [0.0, 5.819, 4.848], [0.0, 3.879, 6.233], [1.94, 3.879, 7.618], [1.94, 5.819, 9.003], [0.0, 5.819, 10.388], [3.879, 0.0, 0.693], [5.819, 0.0, 2.078], [5.819, 1.94, 3.463], [3.879, 1.94, 4.848], [3.879, 0.0, 6.233], [5.819, 0.0, 7.618], [5.819, 1.94, 9.003], [3.879, 1.94, 10.388], [3.879, 3.879, 0.693], [5.819, 3.879, 2.078], [5.819, 5.819, 3.463], [3.879, 5.819, 4.848], [3.879, 3.879, 6.233], [5.819, 3.879, 7.618], [5.819, 5.819, 9.003], [3.879, 5.819, 10.388]]}, "structure_after_relaxing": {"cell_A": [[7.758, 0.0, 0.0], [0.0, 7.758, 0.0], [0.0, 0.0, 11.044]], "symbols": ["Si", "Si", "Si", "Si", "Si", "Si", "Si", "Ge", "Si", "Si", "Si", "Si", "Si", "Si", "Ge", "Ge", "Ge", "Si", "Si", "Si", "Ge", "Si", "Ge", "Ge", "Ge", "Ge", "Ge", "Si", "Ge", "Ge", "Si", "Si"], "positions_A": [[0.009, 0.004, 0.742], [1.916, -0.007, 2.106], [1.929, 1.935, 3.45], [0.004, 1.931, 4.838], [0.008, -0.002, 6.209], [1.914, 0.023, 7.577], [1.923, 1.935, 8.926], [0.039, 1.933, 10.383], [0.029, 3.877, 0.716], [1.915, 3.886, 2.106], [1.925, 5.823, 3.456], [0.036, 5.825, 4.859], [0.028, 3.879, 6.182], [1.913, 3.855, 7.576], [1.949, 5.822, 8.947], [-0.018, 5.827, 10.388], [3.873, -0.022, 0.721], [5.844, 0.025, 2.086], [5.829, 1.915, 3.477], [3.876, 1.93, 4.786], [3.872, 0.003, 6.202], [5.844, -0.029, 7.573], [5.835, 1.914, 8.953], [3.842, 1.932, 10.324], [3.849, 3.903, 0.692], [5.844, 3.853, 2.086], [5.833, 5.845, 3.484], [3.844, 5.826, 4.806], [3.848, 3.874, 6.173], [5.844, 3.91, 7.571], [5.81, 5.844, 8.975], [3.895, 5.829, 10.332]]}}, "second_layer": {"material": "Si", "cell": "four atoms", "unstrained_a_by_Vegards_law_A": 5.432, "mean_strain_in_plane_percent": 0.99, "strain_along_growth_axis_percent": -0.77, "mean_tensile_stress_in_plane_GPa": 1.8, "mean_bond_lengths_A": {"Si–Si": 2.362}, "band_gap_eV": {"HSE06": 0.964, "HSE06 with spin–orbit coupling": 0.961}, "HSE06_valleys_above_conduction_edge_eV": {"Δ": [0.16, 0.16, 0.0], "X": [0.31, 0.31, 0.16], "L": [1.12, 1.12, 1.12, 1.12], "Γ": [2.22]}, "r2SCAN_splitting_of_top_two_valence_bands_eV": 0.117, "structure_before_relaxing": {"cell_A": [[3.879, 0.0, 0.0], [0.0, 3.879, 0.0], [0.0, 0.0, 5.382]], "symbols": ["Si", "Si", "Si", "Si"], "positions_A": [[0.0, 0.0, 0.673], [1.94, 0.0, 2.018], [1.94, 1.94, 3.364], [0.0, 1.94, 4.709]]}, "structure_after_relaxing": {"cell_A": [[3.879, 0.0, 0.0], [0.0, 3.879, 0.0], [0.0, 0.0, 5.39]], "symbols": ["Si", "Si", "Si", "Si"], "positions_A": [[-0.0, 0.0, 0.674], [1.94, -0.0, 2.021], [1.94, 1.94, 3.369], [0.0, 1.94, 4.716]]}}, "superlattice_before_relaxing": {"cell_A": [[7.758, 0.0, 0.0], [0.0, 7.758, 0.0], [0.0, 0.0, 32.736]], "symbols": ["Si", "Si", "Si", "Si", "Si", "Si", "Si", "Ge", "Si", "Si", "Si", "Si", "Si", "Si", "Ge", "Ge", "Ge", "Si", "Si", "Si", "Ge", "Si", "Ge", "Ge", "Ge", "Ge", "Ge", "Si", "Ge", "Ge", "Si", "Si", "Si", "Si", "Si", "Si", "Si", "Si", "Si", "Si", "Ge", "Si", "Si", "Si", "Ge", "Ge", "Ge", "Si", "Si", "Si", "Si", "Si", "Si", "Si", "Si", "Si", "Si", "Si", "Si", "Si", "Si", "Si", "Si", "Si", "Si", "Si", "Si", "Si", "Si", "Si", "Si", "Si", "Si", "Si", "Si", "Si", "Si", "Si", "Si", "Si", "Si", "Si", "Si", "Si", "Si", "Si", "Si", "Si", "Si", "Si", "Si", "Si", "Si", "Si", "Si", "Si"], "positions_A": [[0.009, 0.004, 0.742], [1.916, 7.752, 2.106], [1.929, 1.935, 3.45], [0.004, 1.931, 4.838], [0.008, 7.757, 6.209], [1.914, 0.023, 7.577], [1.923, 1.935, 8.926], [0.039, 1.933, 10.383], [0.029, 3.877, 0.716], [1.915, 3.886, 2.106], [1.925, 5.823, 3.456], [0.036, 5.825, 4.859], [0.028, 3.879, 6.182], [1.913, 3.855, 7.576], [1.949, 5.822, 8.947], [7.741, 5.827, 10.388], [3.873, 7.737, 0.721], [5.844, 0.025, 2.086], [5.829, 1.915, 3.477], [3.876, 1.93, 4.786], [3.872, 0.003, 6.202], [5.844, 7.73, 7.573], [5.835, 1.914, 8.953], [3.842, 1.932, 10.324], [3.849, 3.903, 0.692], [5.844, 3.853, 2.086], [5.833, 5.845, 3.484], [3.844, 5.826, 4.806], [3.848, 3.874, 6.173], [5.844, 3.91, 7.571], [5.81, 5.844, 8.975], [3.895, 5.829, 10.332], [0.009, 0.004, 11.786], [1.916, 7.752, 13.15], [1.929, 1.935, 14.494], [0.004, 1.931, 15.882], [0.029, 3.877, 11.76], [1.915, 3.886, 13.15], [1.925, 5.823, 14.5], [0.036, 5.825, 15.902], [3.873, 7.737, 11.765], [5.844, 0.025, 13.13], [5.829, 1.915, 14.52], [3.876, 1.93, 15.829], [3.849, 3.903, 11.736], [5.844, 3.853, 13.129], [5.833, 5.845, 14.528], [3.844, 5.826, 15.85], [0.0, 0.0, 17.24], [1.94, 0.0, 18.587], [1.94, 1.94, 19.935], [0.0, 1.94, 21.282], [0.0, 0.0, 22.63], [1.94, 0.0, 23.977], [1.94, 1.94, 25.325], [0.0, 1.94, 26.672], [0.0, 0.0, 28.02], [1.94, 0.0, 29.367], [1.94, 1.94, 30.715], [0.0, 1.94, 32.062], [0.0, 3.879, 17.24], [1.94, 3.879, 18.587], [1.94, 5.819, 19.935], [0.0, 5.819, 21.282], [0.0, 3.879, 22.63], [1.94, 3.879, 23.977], [1.94, 5.819, 25.325], [0.0, 5.819, 26.672], [0.0, 3.879, 28.02], [1.94, 3.879, 29.367], [1.94, 5.819, 30.715], [0.0, 5.819, 32.062], [3.879, 0.0, 17.24], [5.819, 0.0, 18.587], [5.819, 1.94, 19.935], [3.879, 1.94, 21.282], [3.879, 0.0, 22.63], [5.819, 0.0, 23.977], [5.819, 1.94, 25.325], [3.879, 1.94, 26.672], [3.879, 0.0, 28.02], [5.819, 0.0, 29.367], [5.819, 1.94, 30.715], [3.879, 1.94, 32.062], [3.879, 3.879, 17.24], [5.819, 3.879, 18.587], [5.819, 5.819, 19.935], [3.879, 5.819, 21.282], [3.879, 3.879, 22.63], [5.819, 3.879, 23.977], [5.819, 5.819, 25.325], [3.879, 5.819, 26.672], [3.879, 3.879, 28.02], [5.819, 3.879, 29.367], [5.819, 5.819, 30.715], [3.879, 5.819, 32.062]]}, "superlattice_after_relaxing": {"cell_A": [[7.758, 0.0, 0.0], [0.0, 7.758, 0.0], [0.0, 0.0, 32.736]], "symbols": ["Si", "Si", "Si", "Si", "Si", "Si", "Si", "Ge", "Si", "Si", "Si", "Si", "Si", "Si", "Ge", "Ge", "Ge", "Si", "Si", "Si", "Ge", "Si", "Ge", "Ge", "Ge", "Ge", "Ge", "Si", "Ge", "Ge", "Si", "Si", "Si", "Si", "Si", "Si", "Si", "Si", "Si", "Si", "Ge", "Si", "Si", "Si", "Ge", "Ge", "Ge", "Si", "Si", "Si", "Si", "Si", "Si", "Si", "Si", "Si", "Si", "Si", "Si", "Si", "Si", "Si", "Si", "Si", "Si", "Si", "Si", "Si", "Si", "Si", "Si", "Si", "Si", "Si", "Si", "Si", "Si", "Si", "Si", "Si", "Si", "Si", "Si", "Si", "Si", "Si", "Si", "Si", "Si", "Si", "Si", "Si", "Si", "Si", "Si", "Si"], "positions_A": [[0.003, 0.006, 0.707], [1.907, 7.761, 2.089], [1.923, 1.933, 3.45], [0.003, 1.93, 4.838], [0.007, 7.755, 6.206], [1.913, 0.023, 7.574], [1.921, 1.935, 8.926], [0.04, 1.933, 10.39], [0.03, 3.874, 0.687], [1.907, 3.876, 2.099], [1.922, 5.825, 3.439], [0.038, 5.825, 4.852], [0.028, 3.88, 6.178], [1.913, 3.855, 7.573], [1.949, 5.823, 8.948], [7.74, 5.828, 10.395], [3.877, 7.762, 0.716], [5.852, 0.023, 2.079], [5.834, 1.914, 3.469], [3.876, 1.929, 4.777], [3.871, 0.002, 6.197], [5.843, 7.729, 7.571], [5.836, 1.914, 8.954], [3.84, 1.932, 10.327], [3.848, 3.876, 0.696], [5.852, 3.854, 2.078], [5.835, 5.844, 3.479], [3.841, 5.827, 4.796], [3.847, 3.874, 6.166], [5.843, 3.911, 7.569], [5.81, 5.845, 8.977], [3.895, 5.829, 10.334], [0.01, 0.004, 11.801], [1.919, 7.75, 13.17], [1.938, 1.941, 14.507], [0.006, 1.935, 15.874], [0.029, 3.878, 11.772], [1.919, 3.889, 13.16], [1.932, 5.818, 14.526], [0.027, 5.822, 15.907], [3.871, 7.736, 11.771], [5.84, 0.026, 13.141], [5.819, 1.914, 14.534], [3.873, 1.935, 15.866], [3.849, 3.904, 11.74], [5.84, 3.852, 13.139], [5.825, 5.845, 14.536], [3.852, 5.822, 15.891], [0.01, 0.006, 17.239], [1.943, 0.006, 18.59], [1.941, 1.942, 19.938], [-0.002, 1.94, 21.278], [-0.001, -0.001, 22.626], [1.94, -0.0, 23.975], [1.941, 1.94, 25.325], [-0.0, 1.94, 26.673], [-0.002, -0.001, 28.019], [1.936, -0.001, 29.364], [1.933, 1.934, 30.711], [0.01, 1.937, 32.079], [0.005, 3.872, 17.231], [1.943, 3.873, 18.58], [1.941, 5.817, 19.927], [-0.001, 5.818, 21.274], [-0.001, 3.88, 22.626], [1.94, 3.879, 23.975], [1.941, 5.819, 25.325], [-0.001, 5.818, 26.671], [-0.0, 3.88, 28.022], [1.937, 3.881, 29.373], [1.931, 5.825, 30.72], [0.005, 5.822, 32.089], [3.869, 0.004, 17.23], [5.816, 0.001, 18.571], [5.818, 1.94, 19.924], [3.882, 1.94, 21.28], [3.881, -0.001, 22.626], [5.819, -0.0, 23.976], [5.818, 1.94, 25.324], [3.88, 1.94, 26.676], [3.882, -0.001, 28.025], [5.823, 0.0, 29.377], [5.827, 1.94, 30.729], [3.87, 1.936, 32.044], [3.875, 3.874, 17.222], [5.816, 3.878, 18.57], [5.818, 5.818, 19.922], [3.88, 5.818, 21.276], [3.881, 3.88, 22.627], [5.819, 3.88, 23.976], [5.818, 5.818, 25.324], [3.881, 5.818, 26.675], [3.88, 3.88, 28.027], [5.823, 3.879, 29.377], [5.829, 5.819, 30.729], [3.876, 5.824, 32.052]]}, "run_times": ["r²SCAN+rVV10 relaxation of a strained layer in VASP, 2 runs (4 to 32 atoms): 111 to 855 s each on 16 vCPUs (AMD EPYC, Intel Xeon).", "r²SCAN and HSE06 levels of a strained layer in VASP, 2 runs (4 to 32 atoms): 34 to 1,470 s each on 16 vCPUs (AMD EPYC, Intel Xeon).", "r²SCAN levels of a strained layer, without and with spin–orbit coupling, in VASP, 2 runs (4 to 32 atoms): 35 to 382 s each on 16 vCPUs (AMD EPYC, Intel Xeon).", "r²SCAN relaxation of the superlattice in VASP (96 atoms): 345 s on 60 vCPUs (AMD EPYC)."]}